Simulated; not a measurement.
{"formula": "SnSe2", "space_group": "P-3m1", "property": "relaxed structure and ground state", "method": {"name": "r²SCANh", "program": "dft", "in_general": "The crystal is relaxed with density functional theory in a plane-wave PAW code, using r²SCANh, a hybrid of r²SCAN with a tenth of exact exchange, with spin. DFT starts from a learned potential's guess (PET-MAD or PET-OMat) where that lies near the starting structure, and from the starting structure too where the guess goes far. A few collinear magnetic orders are tried wherever a moment survives, and the relaxation keeps the starting symmetry unless such an order lowers it. All this is at 0 K, for perfectly ordered crystals, without zero-point energy, spin–orbit coupling, a Hubbard U or long-range dispersion forces. Here r²SCAN relaxes each crystal first and searches its magnetic orders. r²SCANh then relaxes it again on a coarser k-mesh, and its energy is corrected to the usual mesh by the change that r²SCAN shows between the two. That leaves an error of about 2 meV per atom in an insulator, and up to 20 in a metal. Where both functionals give a crystal no moments and a gap of over 0.15 eV, and r²SCAN shows that the coarser mesh displaces its structure, that is corrected in the same way."}, "values": {"volume_Å3_per_atom": 27.69, "density_g_per_cm3": 5.53, "formation_energy_eV_per_atom": -0.431, "band_gap_eV": 1.49, "least_direct_gap_eV": 1.96, "magnetic_order": "none"}, "structure": {"cell": {"a": 3.827, "c": 6.547}, "sites": [["Sn", "1a", 0, 0, 0], ["Se", "2d", "1/3", "2/3", 0.2391]], "relaxed_in": "r²SCANh", "starting_structure": "a measured one from the Crystallography Open Database", "before_relaxation": {"space_group": "P-3m1", "cell": {"a": 3.811, "c": 6.136}, "sites": [["Sn", "1a", 0, 0, 0], ["Se", "2d", "1/3", "2/3", 0.249]]}}, "measured": ["Measured at an unlisted temperature: a = 3.811 Å and c = 6.136 Å (Liu and Chang, Journal of Alloys and Compounds, 1992; COD 1548807). The relaxed volume is 7.6% larger. In the measured cell, the relaxed fractional coordinates put every atom within 0.07 Å of its measured place."], "notes_on_the_results": {"notes": ["Relaxed SnSe₂: space group P-3m1, 3 atoms in the primitive cell, 27.69 Å³ per atom, 5.53 g/cm³", "Neighbours: Sn has 6 Se at 2.71 Å [SnSe₆ octahedron]. Se has 3 Sn at 2.71 Å. The shortest Sn–Sn distance is 3.83 Å.", "The strongest bonds, judged by their lengths, form layers, and the shortest contact between those is Se–Se at 4.07 Å.", "Formation energy: −0.431 eV per atom, from grey Sn (space group Fd-3m) and trigonal Se (space group P3_121).", "Magnetism: no moments.", "r²SCAN had relaxed the crystal to 27.79 Å³ per atom.", "Band gap (r²SCANh): 1.49 eV, indirect, from a point near k = (0.15, 0, 0.14) to a point near k = (0, 0.47, 0.36). The least direct gap is 1.96 eV, at a point near k = (0, 0.47, 0.31). On this structure r²SCAN's gap is 1.03 eV, and its least direct gap is 1.47 eV. Here k is in the reciprocal axes of the conventional cell."]}, "run_times": {"this_calculation": ["r²SCAN single point, 5 runs (3 atoms): from 3 s (75 k-points) to 5 s (576 k-points) on 4 vCPUs (AMD EPYC), summing to 21 s.", "r²SCAN relaxation, 4 runs (3 atoms): from 4 s (75 k-points, 6 steps) to 10 s (576 k-points, 8 steps) on 4 vCPUs (AMD EPYC), summing to 27 s.", "r²SCANh relaxation (3 atoms, 75 k-points, 7 steps): 10 s on 16 vCPUs (AMD EPYC).", "r²SCANh single point (3 atoms, 75 k-points): 10 s on 16 vCPUs (AMD EPYC).", "r²SCAN single point with band energies, 3 runs (3 atoms, 144 k-points): from 3 s (bands at 15 k-points) to 5 s (bands at 126 k-points) on 4 vCPUs (AMD EPYC), summing to 12 s.", "r²SCANh single point with band energies (3 atoms, 196 k-points, bands at 3 k-points): 13 s on 16 vCPUs (AMD EPYC).", "Together these used 13 vCPU-minutes."]}}